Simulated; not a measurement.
{"formula": "Sr3PrRhO6", "space_group": "R-3c", "property": "refractive index and optical absorption", "method": {"name": "r²SCAN by independent particles, moved to HSE06's gap, without excitons, local fields, phonons or spin–orbit coupling", "program": "our DFT code", "known_error": "We have no test with 4f electrons held in the core, and in our tests on 54 other crystals with direct gaps over 1.2 eV, it missed the refractive index measured below the gap by 3% on average."}, "notes": ["The 4f electrons of Pr are held in the core, so every transition from or to them is missing, and the real crystal can absorb light below these onsets.", "If this gap lies between the filled and the empty d levels of Rh, excitations within that shell can absorb light far below it.", "The onsets share the error of HSE06's gap. In our tests on 13 compounds of Ru, Rh or Os without moments, to which it gave under 2.3 eV, HSE06's gap was always wider than the measured one, by 0.35 eV on average.", "Coordinates of k are in the reciprocal axes of the conventional cell.", "The remaining notes are on the crystal's structure and ground state.", "Pr is calculated as trivalent, with its 4f electrons held in the core, so their moment and levels are left out. Its PAW file is pslibrary's, regenerated with an added f projector that was set by agreement with VASP.", "Pr's filled 4f level can really lie above the anions' bands, and narrow the gap greatly.", "The gap in r²SCAN is usually too narrow, unless a real 4f level lies inside it."], "values": {"refractive_index_at_long_wavelengths": 2.06, "electronic_permittivity": 4.25, "refractive_index_at_589_nm": 2.11, "refractive_index_at_589_nm_by_polarisation": {"across c": 2.07, "along c": 2.2}, "birefringence_at_long_wavelengths": 0.122, "birefringence_at_589_nm": 0.135, "abbe_number": 27, "onset_of_direct_absorption_at_1_per_μm_eV": 3.92, "onset_above_band_gap_eV": 0.12, "onset_of_direct_absorption_at_10_per_μm_eV": 4.19, "direct_absorption_at_589_nm_per_μm": 0, "efficiency_of_an_ideal_solar_cell_0.5_μm_thick_by_direct_absorption_percent": 0.1}, "structure": {"cell": {"a": 9.83, "c": 11.635}, "sites": [["Sr", "18e", 0.3706, 0, 0.25], ["Pr", "6a", 0, 0, 0.25], ["Rh", "6b", 0, 0, 0], ["O", "36f", 0.0248, 0.1842, 0.3939]], "relaxed_in": "r²SCAN", "starting_structure": "a guess, made by putting other elements into another crystal's structure, and relaxing or resizing it with learned potentials"}, "ground_state": {"method": "r²SCAN", "program": "our DFT code", "energy_above_hull_meV_per_atom": 0, "magnetic_order_without_4f_moments": "none"}, "notes_on_the_results": {"notes": ["Every transition is moved up by 1.45 eV, which makes the least direct gap 3.85 eV, as in HSE06. The band gap in HSE06 is 3.80 eV, and without phonons nothing is absorbed between the two.", "The transition across r²SCAN's least direct gap, at the zone-boundary point k = (0.5, 0.5, 0), is forbidden or nearly so: its Kane energy 2|p|²/m is under 0.01 eV. The first transition at that point whose mean Kane energy is 1 eV or more lies 2.12 eV higher.", "Some polarisation reaches 1 per μm at 3.90 eV, and at 4.01 eV all of them do, a spread of 0.11 eV. By axis, it is first reached at 3.90 eV across c and 4.01 eV along c.", "Up to 11 eV, the mean ε₂, smoothed by 0.1 eV, has 5 peaks, of which the lowest in energy and the most prominent are 1.1 at 4.3 eV, 5.6 at 6.0 eV, 5.8 at 7.6 eV and 5.4 at 10.4 eV."]}, "run_times": {"this_property": ["Our DFT code, HSE06 single point with band energies (22 atoms, 32 k-points, bands at 1 k-point): 63 s on 16 vCPUs (Intel Xeon).", "Our DFT code, r²SCAN single point with independent-particle optics (22 atoms, 54 k-points, 213 bands, k·p interpolation between the k-points): 2.4 min on 4 vCPUs (Intel Xeon).", "Our DFT code, r²SCAN single point with independent-particle optics (22 atoms, 54 k-points, 1 k-point for the optics, 82 empty bands): 50 s on 4 vCPUs (Intel Xeon).", "Together these used 30 vCPU-minutes."]}}